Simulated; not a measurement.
{"formula": "BaYAgTe3", "space_group": "Cmcm", "property": "point defect", "of": {"defect": "Sr on Ag's site"}, "method": {"name": "r²SCAN+rVV10 supercell at one k-point, searched from several starting structures in PBEsol, corrected for its size, and set against HSE06's band edges", "program": "VASP 6.6.1, with our DFT code for the band edges and the permittivity, and pydefect 0.10.1 for the correction", "known_error": "Twenty donors' levels were 0.15 eV from measured ones on average, but the seven deeper than 0.1 eV were 0.4 off and the worst 1.4; formation energies were 0.5 eV off for Schottky and Frenkel pairs, nearly all in halides, and a like calculation of neutral oxygen vacancies was 0.8 eV off."}, "notes": ["Charges from +1 to −1 were calculated, in a supercell of 48 atoms whose images lie 10.1 Å apart. There, at one mean-value k-point, away from Γ, VASP relaxed ten defect structures with PBEsol, and then, with r²SCAN+rVV10, the best at each charge that the defect held. A relaxation stops, often at its first step in the second functional, once it is predicted to gain under 4 meV more in the first or 8 meV in the second, and that gain is counted. One that runs out of steps may have up to 50 meV left. The size correction (after Kumagai and Oba) uses a static permittivity of 13.5 to 16.9 by axis.", "Only the nearest neighbours are listed, so longer bonds may be left out.", "The remaining notes are on the crystal's structure and ground state.", "r²SCAN+rVV10 puts Cu's and Ag's filled d levels too high, so such a compound's gap is typically 0.6 to 1.1 eV too narrow, and can close.", "With spin–orbit coupling a gap in r²SCAN+rVV10 is usually too narrow, so it needn't be nearer the real one than the gap without."], "caution": "Some of these results are doubtful; see the notes after them.", "structure": {"cell": {"a": 4.505, "b": 14.955, "c": 11.417}, "sites": [["Ag", "4c", 0, 0.4683, 0.25], ["Ba", "4c", 0, 0.7551, 0.25], ["Y", "4a", 0, 0, 0], ["Te", "4c", 0, 0.0797, 0.25], ["Te", "8f", 0, 0.3608, 0.0509]], "relaxed_in": "r²SCAN+rVV10", "starting_structure": "a measured one from the Crystallography Open Database"}, "values": {"host_band_gap_eV": 1.36, "stable_charges": [1, 0], "transition_levels": [{"charges": "+1/0", "above_valence_band_eV": 1.33, "below_conduction_band_eV": 0.03, "kind": "shallow donor"}], "formation_energy_with_fermi_level_at_valence_band_top_eV": {"+1": 1.75, "0": 3.08}, "formation_energy_with_fermi_level_in_mid_gap_eV": 2.43, "growth_for_these_energies": {"favours_the_defect": "most", "chemical_potentials_from_elements_at_0_K_eV": {"Sr": -3.34, "Ag": 0.0}, "in_equilibrium_with": ["elemental Ag", "solid BaY₂Te₄ from the Materials Project", "solid BaTe from the Materials Project", "solid SrTe from the Materials Project"]}}, "ground_state": {"method": "r²SCAN+rVV10", "program": "our DFT code", "energy_above_hull_meV_per_atom": 0, "magnetic_order": "none"}, "notes_on_the_results": {"notes": ["Aligned by the mean electrostatic potential, HSE06's valence-band top lies 0.25 eV below r²SCAN+rVV10's, and its conduction-band bottom 0.11 eV above r²SCAN+rVV10's, whose gap is 1.01 eV with the supercell's settings. These values leave out spin–orbit coupling, which narrows the ground state's gap by 0.23 eV. Unless it is said below, a deep level stays put while those edges move, so its depth changes by that edge's shift.", "The level (+1/0) is shallow: no deeper state of its electron was found by a search that began in PBEsol, and a hydrogen-like model with a calculated band mass of 0.59 free-electron masses binds it by roughly 0.033 eV.", "At a charge of +1, it has 4 Te at 2.94 to 3.05 Å, where Ag had 4 Te at 2.79 Å, and lies 0.3 Å off the site.", "At a charge of −1 the extra electrons spread widely from each of the search's usual starting structures that settled in PBEsol, whose conduction band lies too low. So four distorted starting structures were relaxed again at a k-point where that band lies 0.46 eV higher. None gave a settled structure with those electrons localised in the gap. A DX centre isn't ruled out."]}, "run_times": {"this_property": ["Our DFT code, r²SCAN single point, 2 runs (12 atoms): 11 s (24 k-points) and 41 s (120 k-points) on 4 vCPUs.", "Our DFT code, r²SCAN single point with band energies (12 atoms, 24 k-points, bands at 49 k-points): 8 s on 16 vCPUs (AMD EPYC).", "Our DFT code, r²SCAN single point with band energies, 2 runs (12 atoms): 25 s (24 k-points, bands at 8 k-points) and 41 s (81 k-points, bands at 4 k-points) on 4 vCPUs (Intel Xeon).", "Our DFT code, HSE06 single point (12 atoms, 48 k-points): 76 s on 32 vCPUs (AMD EPYC).", "Our DFT code, r²SCAN DFPT Γ-point phonons, permittivity and Born charges with their ground state (12 atoms, 81 k-points, further k-points of its own for the field's response): 1.9 min on 16 vCPUs (AMD EPYC).", "pydefect, finite-size charge corrections, 9 runs: 2 to 3 s each on 4 vCPUs, summing to 20 s.", "Its runs, timed or not, include those on the perfect crystal, and any on an element, but not those behind its hull of competing phases."]}}